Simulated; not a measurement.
{"formula": "Mg3Pd2Sn3", "space_group": "Cmcm", "property": "relaxed structure and formation energy", "method": {"name": "r²SCAN", "program": "dft", "known_error": "On alloys and other crystals with few anions or none in our tests, it missed measured formation enthalpies by 0.05 eV per atom and volumes by 1.5% on average. Its competing phases and elements may have used any of our builds. Put on one zero, their energies agreed within 0.13 meV per atom in nine of ten, but about one magnetic run in fifty ended in another state."}, "notes": ["A learned potential took the relaxation's first steps, and DFT finished it. No distortion of lower symmetry was looked for, except any that an order of spins or orbitals brings, so the crystal may be unstable against one.", "The values with spin–orbit coupling rest on a further run, with no atom moved. All the others leave it out.", "The hull is built from a list of measured and predicted phases of these elements, in the same method. Most of those were relaxed by a learned potential and then loosely by DFT, which in a few left the potential's cell as it was.", "In our tests the cohesive energies of 22 transition metals missed by 0.4 eV per atom on average, and a compound carries its elements' errors in proportion.", "The states at the Fermi level are averaged over about 0.1 eV.", "A label such as Mg1 counts that element's sites, in the structure's order.", "The formation energy is relative to hcp Mg, fcc Pd (ferromagnetic in r²SCAN, unlike the real metal; the moments lower that metal by about 10 meV per Pd atom) and grey Sn.", "Our list of phases has no other structure of this formula, so none was compared.", "r²SCAN puts grey tin, the reference for Sn, about 0.1 eV per atom too far below white tin, the metal (against the real difference in Mehl et al., arXiv:2010.07168). So a metal's formation energy can be about 0.1 eV too high for each Sn atom, as our fit to measured intermetallics also finds, with a wide scatter. That changes its energy above the hull only where elemental Sn is a competing phase."], "structure": {"cell": {"a": 4.246, "b": 9.844, "c": 16.251}, "sites": [["Mg", "4c", 0, 0.1759, 0.25], ["Mg", "8f", 0, 0.4443, 0.1271], ["Pd", "8f", 0, 0.2689, 0.6164], ["Sn", "4c", 0, 0.8874, 0.25], ["Sn", "8f", 0, 0.1376, 0.035]], "relaxed_in": "r²SCAN", "before_relaxation": {"source": "a calculated one from the Alexandria database", "space_group": "Cmcm", "cell": {"a": 4.263, "b": 9.985, "c": 16.244}, "sites": [["Mg", "4c", 0, 0.1839, 0.25], ["Mg", "8f", 0, 0.447, 0.1241], ["Pd", "8f", 0, 0.2657, 0.6192], ["Sn", "4c", 0, 0.8987, 0.25], ["Sn", "8f", 0, 0.1383, 0.0356]]}}, "values": {"formation_energy_eV_per_atom": -0.375, "energy_above_hull_meV_per_atom": 86, "cohesive_energy_eV_per_atom": 3.26, "band_gap_eV": 0.0, "states_at_fermi_level_per_eV_per_atom": 0.43, "unenhanced_sommerfeld_coefficient_mJ_per_K2_per_mol_of_atoms": 1.02, "density_g_per_cm3": 6.28, "volume_Å3_per_atom": 21.23, "magnetic_order": "none", "formation_energy_with_spin_orbit_eV_per_atom": -0.373, "band_gap_with_spin_orbit_eV": 0.0, "states_at_fermi_level_with_spin_orbit_per_eV_per_atom": 0.43, "dimensions_of_bonding": 3, "is_polar": false, "nearest_neighbours_Å": {"Pd–Sn": 2.66, "Mg–Pd": 2.83, "Mg–Sn": 2.84}, "neighbours": {"Mg1": "3 Sn (1 at 2.84 and 2 at 2.97 Å), 4 Pd at 3.09 Å and 2 Mg at 3.31 Å [2 more Sn at 3.51 Å]", "Mg2": "3 Pd (1 at 2.83 and 2 at 2.99 Å), 7 Sn at 2.97 to 3.48 Å and 1 Mg at 3.31 Å", "Pd": "4 Sn (1 at 2.66, 2 at 2.67 and 1 at 2.78 Å) and 5 Mg (1 at 2.83, 2 at 2.99 and 2 at 3.09 Å)", "Sn1": "2 Pd at 2.66 Å and 7 Mg (1 at 2.84 and 6 at 2.97 Å)", "Sn2": "3 Pd (2 at 2.67 and 1 at 2.78 Å), 3 Sn (1 at 2.94 and 2 at 3.27 Å) and 6 Mg at 3.22 to 3.51 Å"}, "lowest_mixture_of_other_formulas": [{"formula": "MgPdSn", "space_group": "F-43m", "share_of_atoms": 0.75, "formation_energy_eV_per_atom": -0.55, "structure_is_from": "OQMD"}, {"formula": "Mg2Sn", "space_group": "Fm-3m", "share_of_atoms": 0.188, "formation_energy_eV_per_atom": -0.26, "structure_is_from": "the Materials Project"}, {"formula": "Sn", "share_of_atoms": 0.062}], "energy_above_that_mixture_meV_per_atom": 86}, "notes_on_the_results": {"notes": ["No lower state came from starting with parallel or opposed spins."]}, "run_times": {"relaxation_and_ground_state": ["The learned potential PET-MAD, first guess at the structure, which DFT may not use (16 atoms): 13 s on 4 vCPUs (AMD EPYC).", "r²SCAN single point, 3 runs (16 atoms): from 24 s (120 k-points, light settings) to 39 s (40 k-points, spin-polarised) on 4 vCPUs (Intel Xeon), summing to 94 s.", "r²SCAN single point, 8 runs: from 9 s (16 atoms, 120 k-points, spin-polarised, light settings) to 27 s (32 atoms, 90 k-points, spin-polarised, light settings) on 16 vCPUs, summing to 2.2 min.", "r²SCAN relaxation (16 atoms, 120 k-points, 7 steps): 15 s on 16 vCPUs (AMD EPYC).", "r²SCAN single point with band energies (16 atoms, 160 k-points, bands at 150 k-points): 43 s on 16 vCPUs (Intel Xeon).", "r²SCAN single point with density of states (16 atoms, 54 k-points, 432-point k-mesh for the density of states): 12 s on 16 vCPUs (AMD EPYC).", "r²SCAN+SOC single point with density of states (16 atoms, 54 k-points, 432-point k-mesh for the density of states): 29 s on 16 vCPUs (AMD EPYC).", "Together these used 68 vCPU-minutes."]}}